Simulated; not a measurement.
{"formula": "Pd8Sb3", "space_group": "R-3c", "property": "Mössbauer parameters", "of": {"nucleus": "121Sb"}, "method": {"name": "r²SCAN", "program": "dft", "known_error": "In our tests its isomer shifts missed 16 measured ones by 0.5 mm/s on average, and its quadrupole couplings missed 83 measured ones of various elements, three of them Sb's, by 10% in the median."}, "notes": ["The parameters are for atoms at rest. Velocities are for the γ ray of 37.13 keV. The coupling is eQVzz, for the ground level's tabulated quadrupole moment Q of −543 mb (Stone, IAEA, INDC(NDS)-0833, 2021). A site's number counts its element's sites in the structure's order.", "The isomer shift is against InSb, from the density at the nucleus by a straight line that is fitted to the measured shifts of 16 sites. In our tests that line put InSb itself at +0.47 mm/s, and not at zero. How well it ranks similar crystals hasn't been tested.", "Spin–orbit coupling is left out, which can move the gradients at and beside Sb. In our tests it moved some heavy elements' by next to nothing, and Bi's in Bi₂Se₃ by over half."], "caution": "Some of these results are doubtful; see the notes after them.", "values": {"sites": {"Sb1": {"isomer_shift_mm_per_s": 2.25, "quadrupole_coupling_mm_per_s": -3.36, "Vzz_1e21_V_per_m2": 7.67, "asymmetry": 0, "Vzz_axis": "along c (towards a neighbouring Pd)"}, "Sb2": {"isomer_shift_mm_per_s": 2.02, "quadrupole_coupling_mm_per_s": 0.23}, "Sb3": {"isomer_shift_mm_per_s": 1.8, "quadrupole_coupling_mm_per_s": -3.35, "Vzz_1e21_V_per_m2": 7.65, "asymmetry": 0.6, "Vzz_axis": "at 78° to its shortest bond (to Pd)"}}, "mean_isomer_shift_mm_per_s": 1.95}, "structure": {"cell": {"a": 7.664, "c": 43.42}, "sites": [["Pd", "12c", 0, 0, 0.0614], ["Pd", "12c", 0, 0, 0.2184], ["Pd", "36f", 0.0025, 0.2595, 0.1145], ["Pd", "36f", 0.0062, 0.3621, 0.8508], ["Sb", "6b", 0, 0, 0], ["Sb", "12c", 0, 0, 0.1574], ["Sb", "18e", 0.3181, 0, 0.25]], "relaxed_in": "r²SCAN", "starting_structure": "a measured one from the Crystallography Open Database"}, "ground_state": {"method": "r²SCAN", "program": "dft", "energy_above_hull_meV_per_atom": 0, "magnetic_order": "none"}, "notes_on_the_results": {"notes": ["At Sb2, a coarser mesh of k-points changes the quadrupole coupling by 0.09 mm/s.", "So its gradient, in 10²¹ V/m², isn't given as a value: Vzz = −0.53 along c (towards a neighbouring Pd) and η = 0.", "By Löwdin's projections, Sb1's valence shell holds 1.50 s and 3.38 p electrons, of which the p orbital along the axis of Vzz holds 1.09 electrons, and the two across it 1.15 each on average; Sb2's valence shell holds 1.52 s and 3.31 p electrons, of which the p orbital along the axis of Vzz holds 1.09 electrons, and the two across it 1.11 each on average; Sb3's valence shell holds 1.55 s and 3.36 p electrons, of which the p orbital along the axis of Vzz holds 1.10 electrons, and the two across it 1.13 each on average. These counts move charge from anions to cations, so they compare only between sites with like neighbours, and to about 0.03 electron. In our tests an imbalance of under 0.2 electron followed the gradient poorly. In a few test crystals an s electron was worth about −19 mm/s of shift, and a p electron +1."]}, "run_times": {"this_property": ["r²SCAN single point with electric field gradients, 2 runs (44 atoms): 35 s (100 k-points) and 58 s (196 k-points) on 16 vCPUs (AMD EPYC).", "r²SCAN single point (44 atoms, 196 k-points): 70 s on 16 vCPUs (AMD EPYC).", "Together these used 43 vCPU-minutes."]}}